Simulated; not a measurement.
{"material": "amorphous Si₃₇B₃₃Al₃₀ oxide", "family": "silicate glasses and oxynitrides", "design": {"base": "Si", "second": "Al", "second_percent": 30, "third": "B", "third_percent": 33, "fourth": null, "fourth_percent": 0, "nitrogen": 0}, "nominal_atomic_percent": {"Al": 11.17, "B": 12.29, "O": 62.76, "Si": 13.78}, "method": "One cell of this glass, which learned potentials quenched from the melt and DFT then relaxed. One cell's values scatter about the glass's. Springs kept the hot anions from pairing. So fast a quench leaves more disorder than a real glass has, and the composition may really crystallise or unmix. VASP then calculated the cells in r²SCAN+rVV10 at one k-point, without spin. A cell counts as relaxed if no force is over 0.15 eV/Å. A learned potential proposes how the ions follow a strain or a field, and directions in which it slides are pinned. That can leave one cell's modulus a fifth too high. The moduli are Voigt's averages, an upper bound. Neighbours are counted within 1.32 times the cation's usual distance to its three nearest anions, and their means are over the cations. The mean bond length averages each kind of bond's median. The formation energy is from the elements' crystals and molecules, whose runs had their own cutoff and k-meshes, with no correction. The electrons' responses are plain r²SCAN's. The spectrum is of independent electrons on a finer mesh, with the empty bands raised by HSE06's shift. Tauc's line is fitted where α is 30,000 to 200,000 per cm, and no gap is given where it ends well below the cells' lowest transitions. The index is at 633 nm, from ε∞ in a finite field, with that spectrum's dispersion.", "check_against_measurements": {"summary": "Against measurements on dense films and bulk glasses of oxides and oxynitrides, this method's mean error, and its root-mean-square error in a change, were: density 1% low and 5% (45 cases); Young's modulus 18% low and 21% (29 cases); index 1% high and 3% (34 cases); dielectric constant κ 3% low and 37% (76 cases); Tauc gap 13% low and 23% (31 cases, and 1 with no value). Over amorphous materials of all sorts, they were 1% high and 2% for 50 bond lengths, and 1% high and 13% for 53 coordination numbers. No formation energy or thermal conductivity was compared.", "properties": {"density": {"bar": "met", "least_change_taken_as_resolved": "12%"}, "Young's modulus": {"bar": "missed, with an error in a change of 21% (23% among films), against a bar of 11% and 64% for predicting no change", "least_change_taken_as_resolved": "26%"}, "refractive index": {"bar": "missed, with an error in a change of 4.1% among films, against a bar of 3.5% and 19% for predicting no change", "least_change_taken_as_resolved": "7%"}, "dielectric constant κ": {"bar": "missed, with an error in a change of 37% (45% among films), against a bar of 15% and 90% for predicting no change", "least_change_taken_as_resolved": "57%"}, "Tauc gap": {"bar": "missed, with an error in a change of 23%, against a bar of 9% and 39% for predicting no change", "least_change_taken_as_resolved": "26%"}, "mean bond length": {"bar": "missed, with an error in a change of 2.7% among films, against a bar of 2% and 22% for predicting no change", "least_change_taken_as_resolved": "4%"}, "mean coordination number": {"bar": "missed, with an error in a change of 13% (15% among films), against a bar of 10% and 69% for predicting no change", "least_change_taken_as_resolved": "17%"}}}, "atoms_in_the_cell": {"Al": 11, "B": 13, "O": 64, "Si": 14}, "density_g_per_cm3": 2.341, "youngs_modulus_gpa": 58.348, "mean_coordination": 3.711, "mean_bond_length_angstrom": 1.603, "formation_energy_ev_per_atom": -2.851, "static_dielectric_constant": 4.73, "refractive_index": 1.521, "tauc_gap_ev": 6.882, "bulk_modulus_gpa": 38.225, "shear_modulus_gpa": 23.422, "electronic_dielectric_constant": 2.285, "hse06_gap_between_levels_at_gamma_ev": 6.187, "failures": [], "structure_from_the_learned_potential": {"cubic_cell_side_angstrom": 11.026, "positions_angstrom": {"Al": [[0.768, 4.881, 9.723], [7.613, 2.906, 5.132], [5.743, 3.815, 7.546], [5.744, 2.605, 1.829], [5.817, 0.937, 8.526], [3.451, 7.944, 7.484], [3.824, 4.821, 0.984], [10.016, 7.172, 10.534], [3.122, 6.944, 4.386], [5.829, 8.648, 0.414], [6.215, 5.645, 10.14]], "B": [[7.061, 9.424, 2.805], [10.372, 6.137, 4.686], [4.11, 10.755, 10.464], [10.195, 2.143, 6.063], [3.696, 4.469, 5.535], [2.58, 7.193, 1.811], [1.914, 3.505, 0.926], [5.504, 7.637, 3.238], [3.426, 10.705, 1.181], [10.407, 0.002, 3.315], [6.052, 6.521, 7.463], [10.343, 3.851, 4.242], [5.121, 3.13, 10.227]], "O": [[6.258, 5.358, 8.293], [1.093, 9.533, 9.899], [9.528, 1.768, 7.152], [10.237, 8.746, 0.393], [0.422, 3.288, 3.754], [6.174, 9.407, 5.82], [7.179, 9.504, 10.808], [3.067, 0.396, 0.061], [9.408, 2.806, 0.201], [9.448, 10.034, 9.367], [7.412, 2.251, 2.11], [5.274, 2.737, 8.883], [3.019, 3.432, 1.694], [4.805, 6.891, 7.272], [2.02, 7.18, 3.07], [7.14, 7.091, 6.885], [9.368, 0.526, 2.625], [8.574, 7.533, 9.631], [7.5, 1.241, 8.798], [8.748, 8.94, 5.993], [9.915, 5.09, 3.915], [8.709, 3.664, 8.853], [4.819, 10.891, 9.404], [0.662, 6.887, 9.98], [4.803, 4.478, 10.475], [5.378, 0.67, 6.896], [0.581, 0.641, 3.272], [7.724, 1.313, 4.54], [1.986, 4.62, 0.043], [5.315, 2.253, 0.167], [7.231, 3.038, 6.876], [10.333, 9.935, 4.119], [4.942, 1.743, 3.067], [6.028, 8.583, 2.276], [4.171, 5.26, 4.426], [2.15, 7.999, 0.775], [3.75, 9.511, 6.886], [6.229, 6.494, 3.321], [5.683, 7.136, 10.7], [2.926, 7.86, 9.12], [7.251, 9.351, 8.191], [8.037, 8.787, 3.463], [0.355, 1.652, 5.697], [0.349, 3.101, 9.588], [4.47, 7.957, 3.996], [7.486, 4.735, 10.875], [2.641, 1.797, 4.283], [3.691, 6.412, 1.618], [10.033, 5.304, 10.497], [0.903, 2.615, 1.033], [2.441, 7.007, 6.131], [9.542, 3.146, 5.215], [3.173, 10.878, 2.45], [10.836, 0.575, 10.858], [10.045, 7.381, 4.336], [2.344, 4.519, 5.686], [4.406, 9.811, 0.515], [4.548, 3.88, 6.348], [1.354, 5.266, 8.065], [5.362, 4.346, 2.129], [0.082, 5.835, 5.803], [6.676, 4.157, 4.44], [4.289, 10.812, 4.708], [6.898, 10.722, 2.58]], "Si": [[10.657, 10.023, 10.463], [1.504, 5.638, 6.549], [8.888, 4.112, 10.425], [1.771, 8.077, 10.202], [7.316, 8.72, 6.714], [8.3, 2.361, 8.031], [3.792, 0.831, 3.628], [4.872, 10.373, 6.136], [8.121, 9.103, 9.563], [10.902, 2.208, 10.856], [5.66, 5.015, 3.579], [7.846, 0.983, 2.96], [9.29, 8.778, 4.489], [1.056, 1.842, 4.213]]}}, "structure_relaxed_by_dft": {"cubic_cell_side_angstrom": 10.957, "positions_angstrom": {"Al": [[0.764, 4.856, 9.687], [7.568, 2.856, 5.099], [5.686, 3.747, 7.48], [5.772, 2.629, 1.82], [5.796, 0.903, 8.475], [3.42, 7.877, 7.41], [3.792, 4.801, 0.993], [9.945, 7.111, 10.496], [3.077, 6.896, 4.36], [5.742, 8.605, 0.41], [6.147, 5.603, 10.067]], "B": [[7.02, 9.397, 2.752], [10.271, 6.085, 4.61], [4.033, 10.699, 10.363], [10.153, 2.123, 6.041], [3.652, 4.411, 5.481], [2.543, 7.157, 1.805], [1.891, 3.493, 0.979], [5.455, 7.621, 3.24], [3.374, 10.692, 1.157], [10.399, 0.013, 3.288], [6.006, 6.448, 7.383], [10.265, 3.818, 4.201], [5.075, 3.086, 10.168]], "O": [[6.182, 5.294, 8.234], [1.077, 9.461, 9.805], [9.493, 1.751, 7.139], [10.171, 8.677, 0.418], [0.445, 3.292, 3.743], [6.159, 9.307, 5.743], [7.101, 9.467, 10.756], [3.0, 0.434, 0.026], [9.33, 2.764, 0.207], [9.375, 9.961, 9.314], [7.438, 2.302, 2.107], [5.231, 2.687, 8.827], [2.993, 3.428, 1.755], [4.763, 6.819, 7.154], [1.956, 7.11, 3.053], [7.115, 7.007, 6.83], [9.367, 0.535, 2.582], [8.496, 7.468, 9.605], [7.469, 1.22, 8.795], [8.734, 8.866, 5.967], [9.803, 5.039, 3.842], [8.658, 3.663, 8.802], [4.754, 10.803, 9.309], [0.654, 6.827, 9.925], [4.745, 4.436, 10.411], [5.412, 0.648, 6.833], [0.642, 0.656, 3.265], [7.704, 1.262, 4.503], [1.978, 4.603, 0.08], [5.298, 2.223, 0.187], [7.187, 2.982, 6.84], [10.307, 9.883, 4.097], [4.982, 1.785, 3.075], [5.973, 8.551, 2.252], [4.134, 5.231, 4.391], [2.123, 7.977, 0.773], [3.743, 9.443, 6.828], [6.204, 6.492, 3.361], [5.616, 7.107, 10.592], [2.928, 7.791, 9.057], [7.179, 9.271, 8.137], [7.983, 8.777, 3.443], [0.395, 1.658, 5.685], [0.367, 3.075, 9.555], [4.397, 7.936, 3.967], [7.403, 4.69, 10.825], [2.686, 1.842, 4.296], [3.676, 6.4, 1.615], [9.966, 5.263, 10.483], [0.877, 2.605, 1.077], [2.382, 6.966, 6.089], [9.479, 3.106, 5.18], [3.17, 10.892, 2.426], [10.78, 0.553, 10.827], [9.983, 7.333, 4.246], [2.3, 4.482, 5.643], [4.321, 9.758, 0.496], [4.504, 3.797, 6.276], [1.299, 5.221, 8.015], [5.352, 4.36, 2.106], [0.033, 5.764, 5.737], [6.65, 4.132, 4.43], [4.3, 10.746, 4.653], [6.882, 10.69, 2.474]], "Si": [[10.587, 9.95, 10.406], [1.449, 5.595, 6.499], [8.813, 4.082, 10.383], [1.766, 8.016, 10.128], [7.292, 8.636, 6.661], [8.256, 2.337, 8.005], [3.818, 0.877, 3.614], [4.875, 10.289, 6.074], [8.04, 9.039, 9.517], [10.834, 2.181, 10.816], [5.641, 5.003, 3.572], [7.845, 0.992, 2.911], [9.251, 8.734, 4.448], [1.102, 1.859, 4.207]]}}, "run_times": ["melt and quench on the learned potential PET-MAD-S 1.6, 2 runs (102 atoms): 6,199 to 6,276 s each on 4 vCPUs (AMD EPYC).", "r²SCAN+rVV10 relaxation in VASP, 6 runs (102 atoms): 291 to 1,932 s each on 16 vCPUs (AMD EPYC).", "r²SCAN response to a field in VASP, 4 runs (102 atoms): 893 to 1,810 s each on 16 vCPUs (AMD EPYC, Intel Xeon).", "r²SCAN+rVV10 force constants in VASP, 4 runs (102 atoms): 362 to 651 s each on 16 vCPUs (AMD EPYC, Intel Xeon).", "r²SCAN+rVV10 elastic constants in VASP, 6 runs (102 atoms): 612 to 1,206 s each on 16 vCPUs (AMD EPYC, Intel Xeon).", "HSE06 levels in VASP, 4 runs (102 atoms): 95 to 180 s each on 16 vCPUs (AMD EPYC, Intel Xeon).", "r²SCAN optical spectrum in VASP, 4 runs (102 atoms): 381 to 806 s each on 16 vCPUs (AMD EPYC, Intel Xeon).", "melt and quench on the learned potential PET-MAD-S 1.6 (with VASP's single points, to correct its pressure), 4 runs (102 atoms): 8,224 to 8,435 s each on 4 vCPUs (AMD EPYC)."]}